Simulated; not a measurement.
{"formula": "La8GeP3Te4", "space_group": "R-3m", "property": "optical response and colour of a metal", "method": {"name": "r²SCAN+rVV10", "program": "dft", "known_error": "In our tests on 21 metals, its reflectance near 633 nm missed the measured one by 4 percentage points in the median, but by 19 to 28 in copper, TiN and AuAl₂, and in an earlier test by 38 in VN."}, "notes": ["The spectrum is that of independent particles, without local fields or spin–orbit coupling. The free electrons' damping isn't calculated, but taken as 0.1 eV. The transitions between bands are smeared by 0.1 eV, and their lifetimes, which would smooth peaks and dips, are left out.", "A reflectance is a flat surface's at normal incidence, and the colour is that of its mirror reflection in daylight. They and ε are means over polarisations. The film is free-standing and has that mean ε, and the sunlight is AM1.5G. The sphere is far smaller than the wavelength, and a value for a range is a mean over photon energy.", "r²SCAN+rVV10 misplaces the f levels of La, so the transitions from or to them are unreliable.", "The lowest plasmon is taken as the first energy at which ε₁ rises through zero with an ε₂ under 2, or under 5 if that zero is sharp. The strongest peak of energy loss can lie far higher."], "structure": {"cell": {"a": 8.786, "c": 22.233}, "sites": [["La", "6c", 0, 0, 0.2606], ["La", "18h", 0.1658, 0.8342, 0.593], ["Ge", "3a", 0, 0, 0], ["P", "9e", 0.5, 0, 0], ["Te", "3b", 0, 0, 0.5], ["Te", "9d", 0.5, 0, 0.5]], "relaxed_in": "r²SCAN+rVV10", "starting_structure": "a calculated one from the Alexandria database"}, "values": {"unscreened_plasma_energy_of_free_electrons_eV": 3.3, "least_unscreened_plasma_energy_over_polarisations_eV": 2.79, "polarisation_of_plasmon_and_onset": "across c", "lowest_plasmon_eV": 1.12, "interband_onset_eV": null, "width_of_clear_window_above_plasmon_eV": 0.0, "reflectance_percent": {"450 nm": 31, "550 nm": 28, "633 nm": 22, "650 nm": 22}, "permittivity_at_633_nm": {"ε1": 6.0, "ε2": 3.4}, "interband_ε2": {"0.5 eV": 2.0, "0.75 eV": 3.8, "1 eV": 3.3, "1.25 eV": 3.1, "1.5 eV": 4.8, "2 eV": 3.1, "3 eV": 7.1, "5 eV": 8.9}, "colour_CIELAB": {"L*": 59, "a*": -6, "b*": -6, "C*": 9}, "sunlight_absorbed_by_an_opaque_piece_percent": 68, "daylight_through_a_10_nm_film_percent": 59, "width_of_hyperbolic_range_eV": 0.0, "absorption_of_a_small_sphere_in_water_um2_per_um3": {"400 to 700 nm": 9.6, "700 to 1350 nm": 12}, "mean_interband_ε2_from_800_to_2500_nm": 3.4}, "ground_state": {"method": "r²SCAN+rVV10", "program": "dft", "energy_above_hull_meV_per_atom": 0, "magnetic_order": "none"}, "notes_on_the_results": {"notes": ["The free electrons' plasma energy is 3.30 eV (3.5 across c and 2.8 along c). The plasmon is given for light polarised across c, where the crystal conducts best. With the transitions between bands, the lowest plasmon lies at 1.12 eV, where that polarisation's ε₁ rises through zero and ε₂, with the free electrons' part, is 2.4. With such a loss a zero counts only if its width is under a fifth of its energy, and this one's width is 0.19 eV, which depends on the assumed damping. By axis, the lowest plasmons are: 1.12 eV across c and none under 8 eV (a zero at 0.70 eV is too damped) along c.", "Up to 8 eV, the mean ε₂ of the transitions between bands has local peaks of 4.4 at 0.8 eV, 4.9 at 1.5 eV and 10 at 4.2 eV. For light polarised across c, the ε₂ of the transitions between bands is already over 1 at 0.3 eV, the lowest energy that is looked at, so no onset is given. It is over 1 at the plasmon, so no clear window, in which it would stay under 1, opens there.", "At 633 nm, depending on the polarisation, it reflects 21% across c and 23% along c, a contrast of 2 points.", "Between 0.5 and 5 eV, a small sphere of it in water absorbs with its most prominent peak at 1.01 eV, where its cross-section for each volume is 28 μm² per μm³ and ε is −3.0 + 2.9i for the polarisation that absorbs most. By 5 eV that cross-section has risen further, to 44. The sphere's plasmon needs ε₁ near −3.5 and a small ε₂.", "From 0.71 eV to 1.11 eV, ε₁ is negative for one polarisation and positive for another, and that is the widest of several such stretches. But to count as hyperbolic it has to be larger in size than ε₂ in both, and no such range is 0.05 eV wide. Within that stretch it comes nearest at 1.08 eV, where ε is −1.1 + 2.5i across c and 2.4 + 6.5i along c."]}, "run_times": {"this_property": ["r²SCAN+rVV10 single point with independent-particle optics (16 atoms, 5×5×5 k-mesh, 321 bands, k·p interpolation between the k-points): 80 s on 16 vCPUs (AMD EPYC)."]}}